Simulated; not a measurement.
{"formula": "Er", "space_group": "P6_3/mmc", "property": "surface energy and work function", "of": {"face": "(0 0 0 1)", "termination": "Er, with Er at 2.85 Å beneath it as cut"}, "method": {"name": "r²SCAN on a slab", "program": "our DFT code", "known_error": "In our r²SCAN tests on four faces of Fe and Ni, work functions were 0.25 to 1.0 eV too low, and Fe's mean surface energy matched measurement; other magnets' are untested."}, "notes": ["The slab was started in the crystal's magnetic order, and no other was tried at the face.", "The surface stress is rough: in our test on one face of a metal, it went from 0.8 to 1.9 N/m with the mesh and the thickness.", "The moments are sizes, for each element's outermost atoms, however deep those lie. Each is within a sphere whose radius is about 0.4 of its atom's shortest bond, so a change in that bond at the face changes the value by that alone.", "The cut breaks 27.4 Er–Er (3.51 Å) bonds per nm², for the two new faces together.", "The slab is bare and stoichiometric. A learned potential (PET-OMat) chose its cut and starting positions, from which r²SCAN relaxed it. A reconstruction may have been missed, and no other thickness was tried.", "The remaining notes are on the crystal's structure and ground state.", "Er is calculated as trivalent, with its 4f electrons held in the core, so their moment and levels are left out. Its PAW file is pslibrary's, regenerated with an added f projector that was set by agreement with VASP.", "r²SCAN can give a metal moments that are too large, or that the real one lacks, and can choose the wrong order."], "values": {"surface_energy_J_per_m2": 1.09, "work_function_eV": 3.67, "tensile_surface_stress_averaged_over_directions_N_per_m": 0.9, "outer_atoms_move_out_from_slab_middle_A": {"Er": -0.06}, "moment_within_spheres_of_topmost_atoms_μB": {"Er": 0.17}, "their_moment_within_spheres_in_the_crystal_μB": {"Er": 0.34}}, "measured": ["Measured on Er (P63/mmc): work function 3.25 eV (polycrystal).", "Measured on Er (P63/mmc): work function 3.1 eV.", "Measured on Er (P63/mmc): work function 2.97 eV (polycrystal)."], "structure": {"cell": {"a": 3.553, "c": 5.693}, "sites": [["Er", "2c", "1/3", "2/3", 0.25]], "relaxed_in": "r²SCAN", "starting_structure": "a measured one from the Crystallography Open Database", "slab": {"atoms": 6, "thickness_A": 17.1, "surface_cell": {"a": 3.55, "b": 3.55, "gamma": 120.0}}}, "ground_state": {"method": "r²SCAN", "program": "our DFT code", "energy_above_hull_meV_per_atom": 0, "magnetic_order_without_4f_moments": "ferromagnetic"}, "run_times": {"this_property": ["The learned potential PET-OMat, first guess at the structure, which DFT may not use (2 atoms): 6 s on 4 vCPUs (AMD EPYC).", "The learned potential PET-OMat, screening and relaxations of candidate slabs, 3 runs (at most 96 atoms): from 13 s (1 face) to 56 s (12 faces) on 16 vCPUs, summing to 97 s.", "Our DFT code, r²SCAN relaxation in a fixed cell, 3 runs (spin-polarised, cell with vacuum): from 16 s (6 atoms, 121 k-points, 3 steps) to 1.7 min (12 atoms, 66 k-points, 4 steps) on 16 vCPUs (AMD EPYC), summing to 2.9 min.", "Our DFT code, r²SCAN single point, 4 runs (spin-polarised): from 21 s (2 atoms, 3,072 k-points) to 2.3 min (2 atoms, 3,456 k-points) on 4 vCPUs (AMD EPYC), summing to 5.6 min.", "Our DFT code, r²SCAN single point, 2 runs (spin-polarised, cell with vacuum): 1.7 min (10 atoms, 160 k-points) and 3.5 min (12 atoms, 144 k-points) on 16 vCPUs (AMD EPYC).", "Together these used 3.0 vCPU-hours.", "These runs were for 3 cuts of its faces together."]}}